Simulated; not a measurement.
{"formula": "CrFe4", "space_group": "Fmmm", "property": "orbital make-up of the electronic states", "method": {"name": "r²SCAN, with Löwdin's projections of the states", "program": "our DFT code", "known_error": "In our tests on 61 crystals, our DFT code and VASP agreed within 0.05 eV on a centre and 1 point on a share nine times in ten, but another choice of orbitals often changes a share by 10 to 60% of itself, and typically moves a centre by 0.1 eV, or by 0.3 for an early metal's d and 0.7 for a metal's p."}, "notes": ["Our DFT code projects the states on free atoms' orbitals, made orthogonal by Löwdin's method, and our own script averages over energy, so counts and shares are approximate.", "A shell's centre is the mean energy of the middle 80% of its filled states, over all its element's atoms, and its marks are the means around their 10% and 90% points. Its count includes its share of the bonds, so a formally empty shell has one too.", "Energies are from the Fermi level, and states are counted down to −12 eV, or −17 for Cr 3d. A shell may have gaps between its marks, so its centre is a mean and needn't be a level. Weight in a distant band can pull a mark far out, and the centre too.", "Densities of states are of both spins, and are converged to about 5%, except beside narrow peaks and in dips. Those at the Fermi level are averaged over about 0.1 eV, so beside a steep edge they take in its tail.", "The rest of the states lies in shells that aren't named, such as most elements' outer s, or in no orbital, as between the atoms. Most metals' empty p shells aren't projected on, so their neighbours' counts and shares take in part of that weight.", "The remaining notes are on the crystal's structure and ground state.", "r²SCAN puts the magnetic metals Cr, Fe and Co too low in energy beside many of their compounds, so one that has been made can seem unstable, most of all where that element is among its competing phases.", "r²SCAN can give a metal moments that are too large, or that the real one lacks, and can choose the wrong order."], "structure": {"cell": {"a": 2.864, "b": 3.996, "c": 20.173}, "sites": [["Cr", "4a", 0, 0, 0], ["Fe", "8i", 0, 0, 0.1999], ["Fe", "8i", 0, 0, 0.4004]], "relaxed_in": "r²SCAN", "starting_structure": "a calculated one from the Materials Project"}, "values": {"filled_shells": {"Cr 3d": {"electrons_per_atom": 5.2, "centre_eV": -2.22, "lower_mark_eV": -4.2, "upper_mark_eV": -0.5}, "Fe 3d": {"electrons_per_atom": 6.8, "centre_eV": -2.4, "lower_mark_eV": -4.5, "upper_mark_eV": -0.7}}, "states_at_the_fermi_level_per_eV_per_atom": 0.67, "mean_states_per_eV_per_atom_in_ranges_from_the_fermi_level": {"−1.5 to 0 eV": 1.41, "−0.3 to 0 eV": 0.83, "0 to 0.3 eV": 0.54, "0 to 1.5 eV": 0.74}, "shares_at_the_fermi_level_percent": {"Fe 3d": 60, "Cr 3d": 28, "the rest": 12}, "states_at_the_fermi_level_per_eV_per_atom_of_its_element": {"Cr 3d": 0.94, "Fe 3d": 0.5}}, "ground_state": {"method": "r²SCAN", "program": "our DFT code", "energy_above_hull_meV_per_atom": 99, "magnetic_order": "ferrimagnetic"}, "notes_on_the_results": {"notes": ["Within 1.5 eV of the Fermi level the density of states, per eV and atom and averaged over about 0.1 eV, is highest (1.99) at the lower end of that range. Within 1.5 eV of the Fermi level it is lowest (0.49) at +0.25 eV."]}, "run_times": {"this_property": ["Our DFT code, r²SCAN single point with density of states (5 atoms, 15×15×15 k-mesh, 28×28×28 k-mesh for the density of states, spin-polarised): 1.7 min on 16 vCPUs (AMD EPYC)."]}}